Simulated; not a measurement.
{"series": "Sharp joins of MoSi2 and rock-salt TaN", "what_changes": "their faces or their orientation, and with those the strains of the match", "about": "These values are gathered from the members' own records, and the series may have further members that aren't given here. A pair of members is compared in the methods that have both. The methods disagree on it if two put it in opposite orders, each by more than any stated margin, and it's otherwise too close to tell if one is within that margin. Signs are counted likewise. A percentage is null where the mean size is within the margin. Agreement between methods doesn't show that they're right.", "quantities": [{"quantity": "the specific resistance at 300 K, in fΩ m²"}, {"quantity": "the work of adhesion (the least, where several interfaces were parted), in J/m²", "methods_and_checks": ["Plane-wave DFT, at 0 K, with the other methods as single points. Works of adhesion missed our lab check, on 12 similar pairs, nearly all with Cu. Clean cells at 0 K differed from the measurements, most of which were made hot, by 99% of their size on average (10 too high)."], "members": [{"member": "N-terminated rock-salt TaN(111) | MoSi2(110)", "note": "7:3 cells of TaN:MoSi2, with their closest rows of metal or Si atoms 19° apart and strains of up to 2.6%. At the TaN's face with the upper MoSi2, 5 of the outer plane's 7 Ta atoms in a repeat lie 1.8 to 2.2 Å out from their sites, beyond the outer N plane's mean height. So that face is N-terminated only as it was cut. Beneath that N plane, one level of the TaN is crossed by only 6 Ta–N bonds under 2.6 Å, for the crystal's 21. In single points by PBEsol, a form with whole crystals is lower. Its work is counted to the lower of two forms of the bare TaN, rebuilt or as cut, and so needn't be that of a quick cleavage. No cut within the TaN was tried, though one through its thinned Ta plane may well be weaker.", "r²SCAN": 1.58, "PBEsol": 1.21, "RPBE": 1.33}, {"member": "Ta-terminated rock-salt TaN(111) | MoSi2(110)", "note": "7:3 cells of TaN:MoSi2, with their closest rows of metal or Si atoms 19° apart and strains of up to 2.6%. These values are for the TaN's ideal Ta face. The lowest form that we found with N moved out from beneath such a face (1 N, where each plane has 7 sites) is 0.02 J/m² higher in r²SCAN (0.5% of that interface's work).", "r²SCAN": 4.76, "PBEsol": 4.98, "RPBE": 4.17}], "agreement": {"margin": 0.05, "all methods": {"on_each_member's_sign": {"agree": 2, "disagree": 0}, "on_each_pair's_order": {"agree": 1, "disagree": 0}}, "PBEsol against r²SCAN": {"on_each_member's_sign": {"agree": 2, "disagree": 0}, "on_each_pair's_order": {"agree": 1, "disagree": 0}, "mean_difference": -0.075, "mean_absolute_difference_as_percent_of_the_mean_size": 9.3, "mean_absolute_difference_in_changes_between_members_as_percent_of_their_mean_size": 18.6}, "RPBE against r²SCAN": {"on_each_member's_sign": {"agree": 2, "disagree": 0}, "on_each_pair's_order": {"agree": 1, "disagree": 0}, "mean_difference": -0.42, "mean_absolute_difference_as_percent_of_the_mean_size": 13.2, "mean_absolute_difference_in_changes_between_members_as_percent_of_their_mean_size": 10.7}}}]}